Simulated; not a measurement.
{"formula": "Cs3YF6", "space_group": "P2_1/c", "property": "orbital make-up of the electronic states", "method": {"name": "r²SCAN, with Löwdin's projections of the states", "program": "our DFT code", "known_error": "In our tests on 61 crystals, our DFT code and VASP agreed within 0.05 eV on a centre and 1 point on a share nine times in ten, but another choice of orbitals often changes a share by 10 to 60% of itself, and typically moves a centre by 0.1 eV, or by 0.3 for an early metal's d and 0.7 for a metal's p."}, "notes": ["Our DFT code projects the states on free atoms' orbitals, made orthogonal by Löwdin's method, and our own script averages over energy, so counts and shares are approximate.", "A shell's centre is the mean energy of the middle 80% of its filled states, over all its element's atoms, and its marks are the means around their 10% and 90% points. Its count includes its share of the bonds, so a formally empty shell has one too.", "What a shell has below the lowest energy that is counted, as in the 2s bands of N, O and F, is left out, so its count can be short.", "Energies are from the valence-band top, and states are counted down to −12 eV, or −17 for Cs 5p. A shell may have gaps between its marks, so its centre is a mean and needn't be a level. Weight in a distant band can pull a mark far out, and the centre too.", "The shares of the highest filled and the lowest empty state are means over any states that are degenerate with them. Those within 0.3 eV can differ, since a flatter band nearby can outweigh that state.", "The empty d shell of Cs isn't projected on, so the other atoms' shares take in part of that weight.", "The d shell of Y is wide enough to take in part of the neighbours' states, so its weight in the filled states can be too high.", "These states are calculated without spin–orbit coupling, which would split Cs 5p.", "The remaining notes are on the crystal's structure and ground state.", "The gap of a halide in r²SCAN is typically 25 to 35% too narrow, by our tests."], "caution": "Some of these results are doubtful; see the notes after them.", "values": {"filled_shells": {"Cs 5p": {"electrons_per_atom": 5.9, "centre_eV": -4.52, "lower_mark_eV": -4.9, "upper_mark_eV": -3.5}, "Y 4d": {"electrons_per_atom": 1.0, "centre_eV": -1.13, "lower_mark_eV": -2.5, "upper_mark_eV": -0.9}, "F 2p": {"electrons_per_atom": 5.7, "centre_eV": -0.58, "lower_mark_eV": -1.3, "upper_mark_eV": -0.1}}, "shares_within_0.3_eV_of_the_valence_band_top_percent": {"F 2p": 95, "the rest": 4}, "shares_within_0.3_eV_of_the_conduction_band_bottom_percent": {"F 2p": 1, "the rest": 99}, "shares_of_the_highest_filled_state_percent": {"F 2p": 96, "the rest": 4}, "shares_of_the_lowest_empty_state_percent": {"the rest": 100}}, "structure": {"cell": {"a": 6.886, "b": 7.093, "c": 11.937, "beta": 125.22}, "sites": [["Cs", "2a", 0, 0, 0], ["Cs", "4e", 0.2348, 0.0411, 0.748], ["Y", "2d", 0.5, 0, 0.5], ["F", "4e", 0.2064, 0.1752, 0.4594], ["F", "4e", 0.2683, 0.7537, 0.4366], ["F", "4e", 0.3857, 0.0479, 0.29]], "relaxed_in": "r²SCAN", "starting_structure": "a calculated one from the Open Quantum Materials Database"}, "ground_state": {"method": "r²SCAN", "program": "our DFT code", "energy_above_hull_meV_per_atom": 7, "magnetic_order": "none"}, "notes_on_the_results": {"notes": ["The highest energy at which Cs 5p holds most of the states is −4.08 eV, and the next band begins 2.55 eV above that.", "The rest of the states lies in shells that aren't named, such as most elements' outer s, or in no orbital, as between the atoms. At the conduction-band bottom it is so large that the named shells are a poor description. Most metals' empty p shells aren't projected on, so their neighbours' counts and shares take in part of that weight.", "The remaining notes are on the crystal's structure and ground state.", "The crystal lies 7 meV per atom above another structure of this formula, one built by analogy with a form of Cs₃ErCl₆, in space group C2/c."]}, "run_times": {"this_property": ["Our DFT code, r²SCAN single point with density of states (20 atoms, 48 k-points, 384-point k-mesh for the density of states): 67 s on 16 vCPUs (Intel Xeon)."]}}